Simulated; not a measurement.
{"formula": "Sb8Se9", "space_group": "R-3m", "property": "band gap", "method": {"name": "HSE06, without phonons or spin–orbit coupling, but for the values that name the coupling", "program": "dft", "known_error": "In our tests HSE06 closed several narrow gaps, of up to 0.3 eV, and an optical one of 0.75 eV. A zero can also be false where the real crystal has a lower symmetry."}, "notes": ["The calculation keeps the crystal's symmetry, so it could miss a gap that needs orbitals or charges to order, or atoms to pair."], "caution": "The crystal's structure or ground state is in some doubt; see the notes after the results.", "structure": {"cell": {"a": 4.062, "c": 99.139}, "sites": [["Sb", "6c", 0, 0, 0.1152], ["Sb", "6c", 0, 0, 0.1748], ["Sb", "6c", 0, 0, 0.3521], ["Sb", "6c", 0, 0, 0.4111], ["Se", "3a", 0, 0, 0], ["Se", "6c", 0, 0, 0.0624], ["Se", "6c", 0, 0, 0.2368], ["Se", "6c", 0, 0, 0.2991], ["Se", "6c", 0, 0, 0.4641]], "relaxed_in": "r²SCAN+rVV10", "starting_structure": "a guess, made by putting other elements into another crystal's structure, and relaxing or resizing it with learned potentials"}, "values": {"band_gap_eV": 0.0, "band_gap_with_spin_orbit_eV": 0.0}, "ground_state": {"method": "r²SCAN+rVV10", "program": "dft", "energy_above_hull_meV_per_atom": 21, "band_gap_eV": 0.0, "band_gap_with_spin_orbit_eV": 0.0, "magnetic_order": "none"}, "notes_on_the_results": {"notes": ["The valence and conduction bands overlap, by at least 0.06 eV.", "When HSE06 is made self-consistent with spin–orbit coupling, any gap is still under 0.05 eV.", "The remaining notes are on the crystal's structure and ground state.", "The ground state's bands, in r²SCAN+rVV10, touch or overlap only slightly, and that functional can close a real gap."]}, "run_times": {"this_property": ["HSE06 single point with band energies (17 atoms, 49 k-points, bands at 5 k-points): 89 s on 16 vCPUs (AMD EPYC).", "HSE06+SOC single point with band energies (17 atoms, 49 k-points, bands at 2 k-points): 6.2 h on 8 vCPUs (AMD EPYC).", "Together these used 50 vCPU-hours."]}}